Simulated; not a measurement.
{"formula": "TaN", "space_group": "P-62m", "property": "orbital make-up of the electronic states", "method": {"name": "r²SCAN, with Löwdin's projections of the states", "program": "our DFT code", "known_error": "In our tests on 61 crystals, our DFT code and VASP agreed within 0.05 eV on a centre and 1 point on a share nine times in ten, but another choice of orbitals often changes a share by 10 to 60% of itself, and typically moves a centre by 0.1 eV, or by 0.3 for an early metal's d and 0.7 for a metal's p."}, "notes": ["Our DFT code projects the states on free atoms' orbitals, made orthogonal by Löwdin's method, and our own script averages over energy, so counts and shares are approximate.", "A shell's centre is the mean energy of the middle 80% of its filled states, over all its element's atoms, and its marks are the means around their 10% and 90% points. Its count includes its share of the bonds, so a formally empty shell has one too.", "What a shell has below the lowest energy that is counted, as in the 2s bands of N, O and F, is left out, so its count can be short.", "Energies are from the Fermi level, and states are counted down to −12 eV. A shell may have gaps between its marks, so its centre is a mean and needn't be a level. Weight in a distant band can pull a mark far out, and the centre too.", "Densities of states are of both spins, and are converged to about 5%, except beside narrow peaks and in dips. Those at the Fermi level are averaged over about 0.1 eV, so beside a steep edge they take in its tail.", "The rest of the states lies in shells that aren't named, such as most elements' outer s, or in no orbital, as between the atoms. Most metals' empty p shells aren't projected on, so their neighbours' counts and shares take in part of that weight.", "These states are calculated without spin–orbit coupling, which would split Ta 5d."], "structure": {"cell": {"a": 5.2, "c": 2.91}, "sites": [["Ta", "1a", 0, 0, 0], ["Ta", "2d", "1/3", "2/3", 0.5], ["N", "3f", 0.3925, 0, 0]], "relaxed_in": "r²SCAN", "starting_structure": "a measured one from the Crystallography Open Database"}, "values": {"filled_shells": {"Ta 5d": {"electrons_per_atom": 3.3, "centre_eV": -4.68, "lower_mark_eV": -8.3, "upper_mark_eV": -1.6}, "N 2p": {"electrons_per_atom": 4.1, "centre_eV": -6.37, "lower_mark_eV": -8.5, "upper_mark_eV": -4.0}}, "states_at_the_fermi_level_per_eV_per_atom": 0.082, "mean_states_per_eV_per_atom_in_ranges_from_the_fermi_level": {"−1.5 to 0 eV": 0.11, "−0.3 to 0 eV": 0.073, "0 to 0.3 eV": 0.097, "0 to 1.5 eV": 0.36}, "shares_at_the_fermi_level_percent": {"Ta 5d": 77, "N 2p": 13, "the rest": 10}, "states_at_the_fermi_level_per_eV_per_atom_of_its_element": {"Ta 5d": 0.13, "N 2p": 0.021}}, "ground_state": {"method": "r²SCAN", "program": "our DFT code", "energy_above_hull_meV_per_atom": 0, "magnetic_order": "none"}, "notes_on_the_results": {"notes": ["Within 1.5 eV of the Fermi level the density of states, per eV and atom and averaged over about 0.1 eV, is highest (0.79) at +1.25 eV. Within 1.5 eV of the Fermi level it is lowest (0.070) at −0.30 eV."]}, "run_times": {"this_property": ["Our DFT code, r²SCAN single point with density of states (6 atoms, 768 k-points, 4,950-point k-mesh for the density of states): 19 s on 4 vCPUs (AMD EPYC)."]}}